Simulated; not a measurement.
{"formula": "La3Mg2Zn7", "space_group": "R-3m", "property": "optical response and colour of a metal", "method": {"name": "r²SCAN", "program": "dft", "known_error": "In our tests on 21 metals, its reflectance near 633 nm missed the measured one by 4 percentage points in the median, but by 19 to 28 in copper, TiN and AuAl₂, and in an earlier test by 38 in VN."}, "notes": ["The spectrum is that of independent particles, without local fields or spin–orbit coupling. The free electrons' damping isn't calculated, but taken as 0.1 eV. The transitions between bands are smeared by 0.1 eV, and their lifetimes, which would smooth peaks and dips, are left out.", "A reflectance is a flat surface's at normal incidence, and the colour is that of its mirror reflection in daylight. They and ε are means over polarisations. The film is free-standing and has that mean ε, and the sunlight is AM1.5G. The sphere is far smaller than the wavelength, and a value for a range is a mean over photon energy.", "r²SCAN misplaces the f levels of La, so the transitions from or to them are unreliable.", "The lowest plasmon is taken as the first energy at which ε₁ rises through zero with an ε₂ under 2, or under 5 if that zero is sharp. The strongest peak of energy loss can lie far higher. Over 8 eV ε₁ often grazes zero, so the plasmon can be many eV wide, and another zero could have counted. Its energy hasn't been tested against measurement."], "structure": {"cell": {"a": 5.683, "c": 26.693}, "sites": [["La", "3a", 0, 0, 0], ["La", "6c", 0, 0, 0.1407], ["Mg", "6c", 0, 0, 0.3336], ["Zn", "3b", 0, 0, 0.5], ["Zn", "18h", 0.1653, 0.8347, 0.2492]], "relaxed_in": "r²SCAN", "starting_structure": "a calculated one from the Alexandria database"}, "values": {"unscreened_plasma_energy_of_free_electrons_eV": 3.68, "least_unscreened_plasma_energy_over_polarisations_eV": 3.33, "polarisation_of_plasmon_and_onset": "across c", "lowest_plasmon_eV": 12.13, "interband_onset_eV": null, "reflectance_percent": {"450 nm": 59, "550 nm": 61, "633 nm": 61, "650 nm": 62}, "permittivity_at_633_nm": {"ε1": -6.7, "ε2": 19}, "interband_ε2": {"0.5 eV": 84, "0.75 eV": 64, "1 eV": 45, "1.25 eV": 37, "1.5 eV": 26, "2 eV": 19, "3 eV": 9.5, "5 eV": 6.3}, "plasmonic_quality_−ε1/ε2_at_633_nm": 0.34, "colour_CIELAB": {"L*": 82, "a*": -2, "b*": 2, "C*": 3}, "sunlight_absorbed_by_an_opaque_piece_percent": 35, "daylight_through_a_10_nm_film_percent": 22, "width_of_hyperbolic_range_eV": 0.0, "absorption_of_a_small_sphere_in_water_um2_per_um3": {"400 to 700 nm": 18, "700 to 1350 nm": 4.4}, "mean_interband_ε2_from_800_to_2500_nm": 49}, "ground_state": {"method": "r²SCAN", "program": "dft", "energy_above_hull_meV_per_atom": 67, "magnetic_order": "none"}, "notes_on_the_results": {"notes": ["The free electrons' plasma energy is 3.68 eV (3.8 across c and 3.3 along c). The plasmon is given for light polarised across c, where the crystal conducts best. With the transitions between bands, the lowest plasmon lies at 12.13 eV, where that polarisation's ε₁ rises through zero and ε₂, with the free electrons' part, is 0.38.", "Up to 8 eV, the mean ε₂ of the transitions between bands has a local peak of 12 at 4.0 eV. For light polarised across c, the ε₂ of the transitions between bands is already over 1 at 0.3 eV, the lowest energy that is looked at, so no onset is given. A clear window, in which it stays under 1 just above the plasmon, is looked for only where the plasmon lies under 5 eV.", "Between 0.5 and 5 eV, a small sphere of it in water absorbs with its most prominent peak at 3.32 eV, where its cross-section for each volume is 43 μm² per μm³ and ε is −2.5 + 7.4i. By 5 eV that cross-section has risen further, to 77. The sphere's plasmon needs ε₁ near −3.5 and a small ε₂.", "From 0.51 eV to 0.59 eV, ε₁ is negative for one polarisation and positive for another. But to count as hyperbolic it has to be larger in size than ε₂ in both, and no such range is 0.05 eV wide. Within that stretch it comes nearest at 0.54 eV, where ε is −36 + 92i across c and 1.8 + 88i along c."]}, "run_times": {"this_property": ["r²SCAN single point with independent-particle optics (12 atoms, 256 k-points, 179 bands, k·p interpolation between the k-points): 1.9 min on 4 vCPUs (AMD EPYC)."]}}